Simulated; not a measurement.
{"formula": "NpPO4", "space_group": "P2_1/c", "property": "magnetic ground state among collinear orders", "method": {"name": "r²SCAN+U (U = 1 eV on Np)", "program": "dft", "known_error": "Our tests don't give its error for the magnetic order of a compound of Np or Pu, and it can choose the wrong order, or give one to a crystal that really has none."}, "notes": ["The moments are spins alone, and a site's is that within a sphere whose radius is about 0.4 of its atom's shortest bond.", "The values with spin–orbit coupling rest on a further run, with no atom moved and the spins started along c. All the others leave it out. A small change in an actinide's spin doesn't show that the coupling matters little.", "The moments on neptunium are the spins alone, without the orbital moment, which opposes the spin and is usually as large or larger. The real moments on neptunium, and their order, may be quite different, or they may vanish.", "With spin–orbit coupling a gap in r²SCAN+U is usually too narrow, so it needn't be nearer the real one than the gap without."], "caution": "Some of these results are doubtful; see the notes after them.", "structure": {"cell": {"a": 6.476, "b": 7.042, "c": 8.22, "beta": 126.42}, "sites": [["Np", "4e", 0.1828, 0.1641, 0.2833], ["P", "4e", 0.3073, 0.6641, 0.1946], ["O", "4e", 0.1154, 0.6682, 0.6174], ["O", "4e", 0.1959, 0.5072, 0.252], ["O", "4e", 0.3299, 0.6061, 0.0251], ["O", "4e", 0.4173, 0.2162, 0.1287]], "relaxed_in": "r²SCAN+U (U = 1 eV on Np)", "starting_structure": "a guess, made by putting other elements into another crystal's structure, and relaxing or resizing it with learned potentials"}, "values": {"magnetic_order": "ferrimagnetic", "kind_of_order_is_decided_in_this_method": false, "net_moment_μB_per_formula_unit": 2.0, "magnetisation_T": 0.31, "site_moments_μB": {"Np": [3.54, -3.53]}, "with_spin_orbit": {"sizes_of_spin_moments_μB": {"Np": 3.41}, "net_spin_moment_μB_per_formula_unit": 1.94}, "without_it_on_the_same_k_points": {"sizes_of_spin_moments_μB": {"Np": 3.53}, "net_spin_moment_μB_per_formula_unit": 2.0}, "list_of_orders": [{"order": "spins opposed in all of the Np–Np pairs at 4.09 Å, all at 4.19 Å, all at 4.28 Å and none at 5.36 Å", "energy_meV_per_magnetic_atom": -1.4}, {"order": "spins opposed in all of the Np–Np pairs at 4.09 Å, all at 4.19 Å, none at 4.28 Å and none at 5.36 Å", "energy_meV_per_magnetic_atom": -1.2}, {"order": "spins opposed in half of the Np–Np pairs at 4.09 Å, all at 4.19 Å, half at 4.28 Å and half at 5.36 Å", "energy_meV_per_magnetic_atom": -1.2}, {"order": "spins opposed in all of the Np–Np pairs at 4.09 Å, none at 4.19 Å, none at 4.28 Å and all at 5.36 Å", "energy_meV_per_magnetic_atom": -0.9}, {"order": "the ground state's order (spins opposed in half of the Np–Np pairs at 4.09 Å, half at 4.19 Å, half at 4.28 Å and half at 5.36 Å)", "energy_meV_per_magnetic_atom": -0.6}, {"order": "parallel spins", "energy_meV_per_magnetic_atom": 0}]}, "ground_state": {"method": "r²SCAN+U", "program": "dft", "energy_above_hull_meV_per_atom": 0}, "notes_on_the_results": {"notes": ["By their coarse meshes of k-points, the list's energies can be several meV off.", "The magnetic order is undecided, since the lowest states are too close to rank with confidence. One of them has opposed spins and no net moment, and the values are for another. Spins are opposed in half of the Np–Np pairs at 4.09 Å and in half at 4.19 Å.", "No state is clearly lower than this one, of those found from 13 collinear starts. The list's distances and energies, per Np, are from rougher runs with fewer k-points, on the structure relaxed from parallel spins. With the full k-points, and relaxed only where that promised a gain, this state lies 0.6 meV per Np below parallel spins. Relaxing this order promised next to no gain, so its structure is the one to which the parallel start relaxed. The gap depends on the order: in r²SCAN+U and on the same k-points, another state, with opposed spins and no net moment, has a gap that is 0.08 eV wider. In the rougher runs, an opposed order at −0.3 meV per Np has a gap in r²SCAN+U that is 0.14 eV wider than parallel spins'. The list leaves out further states, from −0.6 up.", "The electrons with a U may settle in several states, and this is the lowest that a search found in this cell."]}}